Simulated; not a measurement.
{"formula": "MnTaO4", "space_group": "P-1", "property": "magnetic ground state among collinear orders", "method": {"name": "r²SCAN+U (U = 1.7 eV on Mn)", "program": "dft", "known_error": "On oxides and halides with a U in our tests, it told rightly whether a magnet has a net moment or is an antiferromagnet in 158 of 184, missed measured ordered moments by 0.3 μB on average, and gave an order to 10 of 11 that really have none. Its competing phases and elements may have used one too. Put on one zero, their energies agreed within 0.13 meV per atom in nine of ten, but about one magnetic run in fifty ended in another state."}, "notes": ["The moments are spins alone, and a site's is that within a sphere whose radius is about 0.4 of its atom's shortest bond.", "The values with spin–orbit coupling rest on a further run, with no atom moved and the spins started along c. All the others leave it out.", "In our tests on oxides, the gap in r²SCAN with a U missed measured ones by 0.5 eV on average, and was about as often too wide as too narrow."], "caution": "Some of these results are doubtful; see the notes after them.", "structure": {"cell": {"a": 4.668, "b": 5.002, "c": 5.707, "alpha": 87.1, "beta": 85.89, "gamma": 88.27}, "sites": [["Mn", "2i", 0.0005, 0.2466, 0.3441], ["Ta", "2i", 0.4879, 0.2529, 0.8309], ["O", "2i", 0.2267, 0.9168, 0.388], ["O", "2i", 0.2323, 0.4354, 0.6327], ["O", "2i", 0.2748, 0.4205, 0.1206], ["O", "2i", 0.2801, 0.933, 0.8966]], "relaxed_in": "r²SCAN+U (U = 1.7 eV on Mn)", "starting_structure": "a calculated one from the Materials Project"}, "values": {"magnetic_order": "antiferromagnetic", "kind_of_order_is_decided_in_this_method": true, "net_moment_μB_per_formula_unit": 0.0, "site_moments_μB": {"Mn": [3.33, -3.33]}, "with_spin_orbit": {"sizes_of_spin_moments_μB": {"Mn": 3.33}}, "without_it_on_the_same_k_points": {"sizes_of_spin_moments_μB": {"Mn": 3.33}}, "list_of_orders": [{"order": "the ground state's order (spins opposed in all of the Mn–Mn pairs at 2.97 Å, none at 3.17 Å, all at 4.56 Å and all at 4.67 Å)", "energy_meV_per_magnetic_atom": -14.5}, {"order": "spins opposed in all of the Mn–Mn pairs at 2.97 Å, all at 3.17 Å, none at 4.56 Å and all at 4.67 Å", "energy_meV_per_magnetic_atom": -14.0}, {"order": "spins opposed in all of the Mn–Mn pairs at 2.97 Å, none at 3.17 Å, none at 4.56 Å and none at 4.67 Å", "energy_meV_per_magnetic_atom": -13.8}, {"order": "spins opposed in all of the Mn–Mn pairs at 2.97 Å, all at 3.17 Å, all at 4.56 Å and none at 4.67 Å", "energy_meV_per_magnetic_atom": -13.3}, {"order": "parallel spins", "energy_meV_per_magnetic_atom": 0}]}, "ground_state": {"method": "r²SCAN+U", "program": "dft", "energy_above_hull_meV_per_atom": 0}, "notes_on_the_results": {"notes": ["By their coarse meshes of k-points, the list's energies can be several meV off.", "Spins are opposed in all of the Mn–Mn pairs at 2.97 Å and in none at 3.17 Å. The spins form alternating (1 −1 1) layers, 2.9 Å apart.", "This is the lowest state found from 16 collinear starts. The list's distances and energies, per Mn, are from rougher runs with fewer k-points, on the structure relaxed from parallel spins. With the two compared states relaxed and with the full k-points, this state lies 14.9 meV per Mn below parallel spins. The list leaves out further states, from −13.2 up.", "The electrons with a U may settle in several states, and this is the lowest that a search found in this cell."]}}